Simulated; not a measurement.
{"formula": "Ti3Ni4As4", "space_group": "Pm", "property": "orbital make-up of the electronic states", "method": {"name": "r²SCAN, with Löwdin's projections of the states", "program": "our DFT code", "known_error": "In our tests on 61 crystals, our DFT code and VASP agreed within 0.05 eV on a centre and 1 point on a share nine times in ten, but another choice of orbitals often changes a share by 10 to 60% of itself, and typically moves a centre by 0.1 eV, or by 0.3 for an early metal's d and 0.7 for a metal's p."}, "notes": ["Our DFT code projects the states on free atoms' orbitals, made orthogonal by Löwdin's method, and our own script averages over energy, so counts and shares are approximate.", "A shell's centre is the mean energy of the middle 80% of its filled states, over all its element's atoms, and its marks are the means around their 10% and 90% points. Its count includes its share of the bonds, so a formally empty shell has one too.", "Energies are from the Fermi level, and states are counted down to −12 eV, or −17 for Ti 3d, As 4s and As 4p. A shell may have gaps between its marks, so its centre is a mean and needn't be a level. Weight in a distant band can pull a mark far out, and the centre too.", "Densities of states are of both spins, and are converged to about 5%, except beside narrow peaks and in dips. Those at the Fermi level are averaged over about 0.1 eV, so beside a steep edge they take in its tail.", "The rest of the states lies in shells that aren't named, such as most elements' outer s, or in no orbital, as between the atoms. Most metals' empty p shells aren't projected on, so their neighbours' counts and shares take in part of that weight."], "values": {"filled_shells": {"Ti 3d": {"electrons_per_atom": 3.0, "centre_eV": -2.39, "lower_mark_eV": -6.4, "upper_mark_eV": -0.5}, "Ni 3d": {"electrons_per_atom": 8.9, "centre_eV": -2.4, "lower_mark_eV": -4.3, "upper_mark_eV": -1.1}, "As 4s": {"electrons_per_atom": 1.6, "centre_eV": -12.33, "lower_mark_eV": -13.3, "upper_mark_eV": -8.7}, "As 4p": {"electrons_per_atom": 3.9, "centre_eV": -4.55, "lower_mark_eV": -6.6, "upper_mark_eV": -1.6}}, "states_at_the_fermi_level_per_eV_per_atom": 0.21, "mean_states_per_eV_per_atom_in_ranges_from_the_fermi_level": {"−1.5 to 0 eV": 0.69, "−0.3 to 0 eV": 0.19, "0 to 0.3 eV": 0.6, "0 to 1.5 eV": 0.74}, "shares_at_the_fermi_level_percent": {"Ti 3d": 54, "Ni 3d": 30, "As 4p": 11, "As 4s": 1, "the rest": 4}, "states_at_the_fermi_level_per_eV_per_atom_of_its_element": {"Ti 3d": 0.41, "Ni 3d": 0.17, "As 4s": 0.005, "As 4p": 0.062}}, "structure": {"cell": {"a": 6.166, "b": 3.674, "c": 7.026, "beta": 90.35}, "sites": [["Ti", "1a", 0, 0, 0], ["Ti", "1a", 0.4921, 0, 0.1327], ["Ti", "1b", 0.5557, 0.5, 0.5052], ["Ni", "1a", 0.4066, 0, 0.7582], ["Ni", "1a", 0.8868, 0, 0.3769], ["Ni", "1b", 0.1734, 0.5, 0.2577], ["Ni", "1b", 0.6602, 0.5, 0.8763], ["As", "1a", 0.2636, 0, 0.4484], ["As", "1a", 0.7945, 0, 0.6946], ["As", "1b", 0.2747, 0.5, 0.9261], ["As", "1b", 0.7851, 0.5, 0.1932]], "relaxed_in": "r²SCAN", "starting_structure": "a calculated one from the Open Quantum Materials Database"}, "ground_state": {"method": "r²SCAN", "program": "our DFT code", "energy_above_hull_meV_per_atom": 0, "magnetic_order": "none"}, "notes_on_the_results": {"notes": ["Within 1.5 eV of the Fermi level the density of states, per eV and atom and averaged over about 0.1 eV, is highest (1.14) at −0.60 eV. Within 1.5 eV of the Fermi level it is lowest (0.18) at −0.05 eV."]}, "run_times": {"this_property": ["Our DFT code, r²SCAN single point with density of states (11 atoms, 300 k-points, 1,980-point k-mesh for the density of states): 85 s on 16 vCPUs (AMD EPYC)."]}}